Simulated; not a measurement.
{"formula": "LaAu2As2", "space_group": "I4/mmm", "property": "plasma frequency and Fermi velocity", "method": {"name": "r²SCAN", "program": "The DFT code and BoltzTraP2 26.3.1", "known_error": "In our tests on 28 metals, its plasma frequencies missed the measured ones by 13% in the median and were mostly too high, most of all in the magnets Fe and FeSn, at 1.7 and 2.6 times the measured."}, "notes": ["BoltzTraP2 interpolated the bands from 525 irreducible k-points. The sums over the Fermi surface are at 300 K, without spin–orbit coupling. The plasma frequency is Drude's, unscreened. All electrons are taken to have one mean free path λ, which isn't calculated. Correlations that make electrons heavier are left out."], "structure": {"cell": {"a": 4.187, "c": 12.288}, "sites": [["La", "2a", 0, 0, 0], ["Au", "4d", 0, 0.5, 0.25], ["As", "4e", 0, 0, 0.3909]], "relaxed_in": "r²SCAN", "starting_structure": "a calculated one from the Alexandria database"}, "values": {"plasma_frequency_eV": 4.61, "rms_fermi_velocity_1e5_m_per_s": 6.48, "resistivity_times_mean_free_path_1e-16_ohm_m2": 15.9, "lowest_plasma_frequency_eV": 2.95, "highest_plasma_frequency_eV": 6.8, "resistivity_times_mean_free_path_along_best_axis_1e-16_ohm_m2": 7.76, "resistivity_times_mean_free_path_along_worst_axis_1e-16_ohm_m2": 33.4}, "ground_state": {"method": "r²SCAN", "program": "dft", "energy_above_hull_meV_per_atom": 138, "magnetic_order": "none"}, "notes_on_the_results": {"notes": ["The plasma frequency is 2.95 eV in the ab plane and 6.80 along c, with a root mean square of 4.61. On their own k-mesh, these sums have 0.42 states per eV and atom at the Fermi level.", "The resistivity times λ is 33.4 × 10⁻¹⁶ Ω m² in the ab plane and 7.76 along c, with a harmonic mean of 15.9.", "The remaining notes are on the crystal's structure and ground state.", "Another structure of this formula, one from Alexandria in space group Cmcm, lies 98 meV per atom below the crystal."]}, "run_times": {"this_property": ["r²SCAN single point with band energies, 4 runs (5 atoms, 400 k-points): from 16 s (bands at 87 k-points) to 31 s (bands at 320 k-points) on 4 vCPUs (Intel Xeon), summing to 95 s.", "r²SCAN single point with band energies (5 atoms, 400 k-points, bands at 525 k-points): 11 s on 16 vCPUs (Intel Xeon).", "BoltzTraP2, band interpolation and Boltzmann transport, 3 runs (5 atoms, 3 bands): from 6 s (180 irreducible k-points) to 8 s (525 irreducible k-points) on 4 vCPUs (Intel Xeon), summing to 21 s.", "Together these used 11 vCPU-minutes."]}}